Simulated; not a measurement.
{"formula": "RbSH", "space_group": "P2_1/m", "property": "dielectric response", "method": {"name": "r²SCAN perturbation theory for the field, and r²SCAN+rVV10 finite displacements for the vibrations, at 0 K", "program": "dft", "known_error": "In our tests against measurements, in r²SCAN, electronic permittivities of main-group and closed-shell compounds were typically 4% too high (65 crystals), and static ones under 20 were 4% off (85, mostly measured at room temperature)."}, "notes": ["Harmonic stretches of bonds to H lie several per cent above the real ones.", "The indices and the reflectance, at normal incidence, hold well below the gap and above the vibrations, and the polarisability is by Clausius and Mossotti's relation. A single permittivity is a mean over directions, and the single index and the reflectance follow from the mean electronic permittivity. The principal indices are listed lowest first, and the birefringence is their spread.", "Tensors have x along a and y in the plane of a and b, and a Born tensor is that of the atom at its site's listed position, with a row for each direction of the field.", "The listed frequencies are harmonic, at Γ and transverse, with each degenerate set given once. Stability away from Γ wasn't calculated.", "The remaining notes are on the crystal's structure and ground state.", "A real form can lie above another if it is made at high pressure or temperature. DFT can also misrank two forms, as r²SCAN puts rutile above anatase, and hcp Co above bcc.", "The gap in r²SCAN+rVV10 is typically 20 to 30% too narrow, by our tests."], "structure": {"cell": {"a": 4.498, "b": 5.12, "c": 6.825, "beta": 102.24}, "sites": [["Rb", "2e", 0.2329, 0.25, 0.2619], ["H", "2e", 0.5278, 0.25, 0.8985], ["S", "2e", 0.2644, 0.25, 0.761]], "relaxed_in": "r²SCAN+rVV10", "starting_structure": "a calculated one from the Materials Project"}, "values": {"static_permittivity": 5.53, "electronic_permittivity": 2.7, "ionic_permittivity": 2.82, "refractive_index": 1.64, "principal_refractive_indices": [1.599, 1.664, 1.668], "birefringence": 0.069, "reflectance_below_the_gap": 0.059, "electronic_polarisability_Å3_per_formula_unit": 6.64, "static_permittivity_tensor": [[5.33, 0, 0.22], [0, 5.87, 0], [0.22, 0, 5.39]], "electronic_permittivity_tensor": [[2.65, 0, -0.1], [0, 2.78, 0], [-0.1, 0, 2.67]], "born_charges_e": [{"site": "Rb", "mean": 1.13, "tensor": [[1.12, 0, -0.02], [0, 1.14, 0], [-0.02, 0, 1.13]]}, {"site": "H", "mean": 0.03, "tensor": [[-0.04, 0, -0.09], [0, 0.12, 0], [-0.08, 0, 0]]}, {"site": "S", "mean": -1.15, "tensor": [[-1.08, 0, 0.11], [0, -1.26, 0], [0.1, 0, -1.12]]}], "infrared_active_frequencies_cm-1": [104, 122, 128, 269, 416, 2644], "permittivity_that_each_adds": [1.01, 1.0, 0.78, 0.03, 0.01, 0.0], "other_optical_frequencies_cm-1": [35, 44, 72, 120, 133, 134, 379, 392, 2647], "highest_polar_longitudinal_frequency_cm-1": 2644}, "ground_state": {"method": "r²SCAN+rVV10", "program": "dft", "energy_above_hull_meV_per_atom": 13, "magnetic_order": "none"}, "notes_on_the_results": {"notes": ["Of the 2.82 that the ions add to the mean permittivity, 1.01 comes from the vibration at 104 cm⁻¹ (kinetic energy 70% S and 28% Rb), 1.00 from that at 122 cm⁻¹ (73% S and 26% Rb) and 0.78 from that at 128 cm⁻¹ (72% S and 28% Rb). The polar vibrations' mean frequency, weighted by what each adds and taken over inverse squares, is 116 cm⁻¹.", "The lowest optical vibration's kinetic energy is 73% Rb and 26% S, and the highest one's 97% H.", "The structure's symmetry forbids piezoelectricity.", "The remaining notes are on the crystal's structure and ground state.", "The crystal lies 13 meV per atom above another structure of this formula, one built by analogy with a form of CsHS, in space group I4/m."]}, "run_times": {"this_property": ["r²SCAN+rVV10 finite-difference Γ-point phonons with their ground state (6 atoms, 60 k-points): 18 s on 16 vCPUs (AMD EPYC).", "r²SCAN DFPT permittivity and Born charges with their ground state (6 atoms, 60 k-points, further k-points of its own for the field's response): 10 s on 16 vCPUs (AMD EPYC).", "Together these used 7.5 vCPU-minutes."]}}